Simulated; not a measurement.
{"formula": "YSnF7", "space_group": "P2_1", "property": "surface energy and band edges", "of": {"face": "(0 0 1)", "termination": "F, with 2 F at 1.80 Å beneath it as cut"}, "method": {"name": "r²SCAN on a slab, with HSE06 for the band edges that are marked so", "program": "dft", "known_error": "In our tests on ten faces, ionisation energies were on average 0.4 eV off in HSE06 and 0.8 in r²SCAN, and up to 1.1 and 1.7 too low (MgO), and seven faces' affinities 0.3 and 0.4 eV off on average, and up to 0.9 and 1.2; the surface energy is untested."}, "notes": ["The band edges are the crystal's own, and leave out the face's states in the gap.", "The cut isn't flat, but goes round some atoms.", "The cut breaks 5.9 Y–F (2.32 Å) bonds per nm², for the two new faces together.", "The slab is bare and stoichiometric. A learned potential (PET-OMat) chose its cut and starting positions, from which r²SCAN relaxed it, with its middle held. A reconstruction may have been missed.", "The values leave out spin–orbit coupling.", "The remaining notes are on the crystal's structure and ground state.", "A real form can lie above another if it is made at high pressure or temperature. DFT can also misrank two forms, as r²SCAN puts rutile above anatase, and hcp Co above bcc.", "The gap of a halide in r²SCAN is typically 25 to 35% too narrow, by our tests."], "caution": "Some of these results are doubtful; see the notes after them.", "structure": {"cell": {"a": 5.962, "b": 5.681, "c": 8.134, "beta": 102.74}, "sites": [["Y", "2a", 0.1563, 0, 0.1884], ["Sn", "2a", 0.3123, -0.0084, 0.7258], ["F", "2a", 0.0553, 0.2149, 0.706], ["F", "2a", 0.0384, 0.2972, 0.0192], ["F", "2a", 0.1074, 0.7143, 0.708], ["F", "2a", 0.2666, 0.9982, 0.4797], ["F", "2a", 0.3691, 0.991, 0.973], ["F", "2a", 0.4546, 0.7439, 0.2591], ["F", "2a", 0.4339, 0.2673, 0.2674]], "relaxed_in": "r²SCAN", "starting_structure": "a measured one from the Crystallography Open Database", "slab": {"atoms": 54, "thickness_A": 23.8, "surface_cell": {"a": 5.68, "b": 5.96, "gamma": 90.0}}}, "values": {"surface_energy_J_per_m2": 0.32, "ionisation_energy_eV": 10.92, "electron_affinity_eV": 4.86, "ionisation_energy_hse06_eV": 12.07, "electron_affinity_hse06_eV": 4.57, "gap_at_face_eV": 5.62, "filled_surface_states_above_valence_top_eV": 0.44, "tensile_surface_stress_averaged_over_directions_N_per_m": 1.6, "outer_atoms_move_out_from_slab_middle_A": {"F": 0.07}}, "ground_state": {"method": "r²SCAN", "program": "dft", "energy_above_hull_meV_per_atom": 8, "magnetic_order": "none"}, "notes_on_the_results": {"notes": ["The gap is wider than any in our tests, so the band edges may be off by more than in those.", "The remaining notes are on the crystal's structure and ground state.", "The crystal lies 8 meV per atom above another structure of this formula, one from the Materials Project in space group P2_1/c."]}, "run_times": {"this_property": ["The learned potential PET-OMat, first guess at the structure, which DFT may not use (18 atoms): 14 s on 4 vCPUs (AMD EPYC).", "The learned potential PET-OMat, screening and relaxations of candidate slabs, 3 runs (at most 128 atoms): from 4.3 min (1 face) to 21 min (12 faces) on 16 vCPUs (AMD EPYC), summing to 32 min.", "r²SCAN relaxation in a fixed cell, 6 runs (cell with vacuum): from 15 s (54 atoms, 9 k-points, 5 steps) to 42 s (54 atoms, 6 k-points, 11 steps) on 16 vCPUs (AMD EPYC), summing to 2.4 min.", "r²SCAN single point, 6 runs (cell with vacuum): from 17 s (36 atoms, 12 k-points) to 23 s (54 atoms, 12 k-points) on 16 vCPUs, summing to 2.0 min.", "r²SCAN single point, 5 runs: from 18 s (18 atoms, 60 k-points) to 33 s (36 atoms, 6 k-points, cell with vacuum) on 4 vCPUs (AMD EPYC), summing to 2.0 min.", "r²SCAN single point with band energies, 3 runs (54 atoms, cell with vacuum): from 44 s to 50 s (both of those: 12 k-points, bands at 22 k-points) on 16 vCPUs (AMD EPYC), summing to 2.3 min.", "r²SCAN single point with band energies, 2 runs (18 atoms, bands at 1 k-point): 11 s (24 k-points) and 13 s (30 k-points) on 4 vCPUs (AMD EPYC).", "HSE06 single point (18 atoms, 24 k-points): 16 s on 16 vCPUs (AMD EPYC).", "HSE06 single point, 2 runs (36 atoms, cell with vacuum): 49 s (9 k-points) and 55 s (6 k-points) on 16 vCPUs (AMD EPYC).", "Together these used 11 vCPU-hours.", "These runs were for 3 cuts of its faces together."]}}